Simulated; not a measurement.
{"formula": "K3Ta2AsS11", "space_group": "Cc", "property": "relaxed structure and ground state", "method": {"name": "r²SCAN+D3", "program": "dft", "in_general": "The crystal is relaxed with density functional theory in a plane-wave PAW code, using r²SCAN+D3, with spin. That is r²SCAN, a meta-GGA functional, with the D3(BJ) correction for dispersion forces. DFT starts from a learned potential's guess (PET-MAD or PET-OMat) where that lies near the starting structure, and from the starting structure too where the guess goes far. A few collinear magnetic orders are tried wherever a moment survives, and the relaxation keeps the starting symmetry unless such an order lowers it. All this is at 0 K, for perfectly ordered crystals, without zero-point energy, spin–orbit coupling or a Hubbard U. D3 adds an attraction between pairs of atoms, whose strength goes by their elements and their numbers of neighbours. It is used with Becke–Johnson damping and without its three-body term. D4 has one, but its pair terms differ too, since they depend on charges and have other fitted numbers. In the binding between layers, chains or molecules, that difference outweighed the triples in about half of 38 crystals that we compared. For some elements the pairs' strength can change abruptly with the number of neighbours, which put steps of up to 75 meV per atom in the energies of their measured crystals as we scaled the cells. Such steps turned up with Cr, Mn, Fe, Co, Ni, Ge, Mo, Tc, Ru, Pd, In, Sn, W, Re, Tl and Pb, though seldom with some of them."}, "structure": {"cell": {"a": 14.305, "b": 12.388, "c": 9.482, "beta": 100.37}, "sites": [["K", "4a", 0, 0.0662, 0], ["K", "4a", 0.1221, 0.4158, 0.7571], ["K", "4a", 0.2444, 0.075, 0.6646], ["Ta", "4a", 0.1995, 0.2299, 0.2789], ["Ta", "4a", 0.3875, 0.2906, 0.094], ["As", "4a", 0.4625, 0.1479, 0.8285], ["S", "4a", 0.0372, 0.1684, 0.6839], ["S", "4a", 0.0948, 0.3065, 0.0695], ["S", "4a", 0.1179, 0.35, 0.4284], ["S", "4a", 0.1303, 0.0784, 0.3325], ["S", "4a", 0.2015, 0.2053, 0.0211], ["S", "4a", 0.3016, 0.4605, 0.0367], ["S", "4a", 0.3083, 0.4088, 0.2449], ["S", "4a", 0.3345, 0.248, 0.4802], ["S", "4a", 0.3671, 0.162, 0.3075], ["S", "4a", 0.3974, 0.3117, 0.8368], ["S", "4a", 0.4027, 0.0945, 0.0247]], "relaxed_in": "r²SCAN+D3", "starting_structure": "a measured one from the Crystallography Open Database", "before_relaxation": {"space_group": "Cc", "cell": {"a": 14.257, "b": 12.415, "c": 9.451, "beta": 100.12}, "sites": [["K", "4a", 0, 0.0671, 0], ["K", "4a", 0.1236, 0.4172, 0.7559], ["K", "4a", 0.2477, 0.0752, 0.6657], ["Ta", "4a", 0.2015, 0.2287, 0.2781], ["Ta", "4a", 0.3895, 0.2894, 0.094], ["As", "4a", 0.4659, 0.1484, 0.8279], ["S", "4a", 0.0386, 0.1686, 0.6828], ["S", "4a", 0.0967, 0.3052, 0.0686], ["S", "4a", 0.1202, 0.3489, 0.4289], ["S", "4a", 0.1321, 0.0787, 0.3321], ["S", "4a", 0.2045, 0.2043, 0.0201], ["S", "4a", 0.3028, 0.4581, 0.035], ["S", "4a", 0.3089, 0.4073, 0.2439], ["S", "4a", 0.336, 0.2475, 0.4804], ["S", "4a", 0.3691, 0.1612, 0.3073], ["S", "4a", 0.3999, 0.3108, 0.8359], ["S", "4a", 0.4057, 0.0947, 0.0237]]}}, "values": {"volume_Å3_per_atom": 24.31, "density_g_per_cm3": 3.64, "formation_energy_eV_per_atom": -0.991, "band_gap_eV": 2.11, "least_direct_gap_eV": 2.19, "magnetic_order": "none"}, "measured": ["Measured at 100 K: a = 14.257 Å, b = 12.415 Å, c = 9.451 Å and β = 100.12° (Bera et al., Journal of the American Chemical Society, 2008; COD 4101693). The relaxed volume is 0.4% larger. In the measured cell, the relaxed fractional coordinates put every atom within 0.04 Å of its measured place."], "notes_on_the_results": {"notes": ["Relaxed K₃Ta₂AsS₁₁: space group Cc, 34 atoms in the primitive cell, 24.31 Å³ per atom, 3.64 g/cm³", "Neighbours: K1 has 10 S at 3.20 to 3.70 Å [2 more S at 4.04 to 4.13 Å]. K2 has 11 S at 3.21 to 3.90 Å and 1 As at 3.81 Å [1 more S at 4.08 Å]. K3 has 10 S at 3.12 to 3.89 Å and 1 As at 3.35 Å [2 more S at 4.22 to 4.29 Å]. Ta1 has 7 S at 2.22 to 2.76 Å [distorted TaS₇ pentagonal bipyramid]. Ta2 has 7 S at 2.22 to 2.83 Å [distorted TaS₇ pentagonal bipyramid]. As has 3 S (1 at 2.24, 1 at 2.26 and 1 at 2.28 Å) and 2 K at 3.35 and 3.81 Å. S1 and S4 have 1 Ta at 2.22 Å and 4 K at 3.12 to 3.38 Å. S2 has 1 S at 2.09 Å, 1 Ta at 2.45 Å (S–S–Ta 65°) and 3 K (1 at 3.29, 1 at 3.34 and 1 at 3.86 Å). S3 has 1 As at 2.26 Å, 1 Ta at 2.49 Å (As–S–Ta 107°) and 2 K at 3.21 and 3.33 Å. S5 has 1 S at 2.09 Å, 2 Ta at 2.47 and 2.83 Å and 4 K at 3.33 to 3.89 Å. S6 and S8 have 1 S at 2.06 to 2.08 Å, 1 Ta at 2.45 to 2.47 Å (S–S–Ta 66°) and 2 K at 3.18 to 3.39 Å. S7 has 1 S at 2.06 Å, 2 Ta at 2.46 and 2.76 Å and 2 K at 3.33 and 3.45 Å. S9 has 1 S at 2.08 Å, 2 Ta at 2.51 and 2.63 Å and 2 K at 3.56 and 3.88 Å. S10 has 1 As at 2.24 Å, 1 Ta at 2.48 Å (As–S–Ta 92°) and 2 K at 3.70 and 3.84 Å. S11 has 1 As at 2.28 Å, 1 Ta at 2.54 Å (As–S–Ta 90°) and 3 K (1 at 3.50, 1 at 3.52 and 1 at 3.75 Å). The shortest Ta–Ta distance is 3.54 Å, K–Ta 3.94 Å and K–K 3.97 Å.", "Formation energy: −0.991 eV per atom, from bcc K (space group Im-3m), bcc Ta (space group Im-3m), grey As (space group R-3m) and orthorhombic S₈ (space group Fddd).", "Magnetism: no moments survive from a start with parallel spins.", "Band gap (r²SCAN+D3): 2.11 eV, indirect, from the zone-boundary point k = (1, 0, 0) to a point near k = (0.85, 0, −0.58). At their nearest, the two edges' k-points lie 0.28 Å⁻¹ apart. The least direct gap is 2.19 eV, at a point near k = (0.23, 0.78, −0.38). Here k is in the reciprocal axes of the conventional cell."]}, "run_times": {"this_calculation": ["The learned potential PET-MAD, first guess at the structure, which DFT may not use (34 atoms): 16 s on 4 vCPUs (AMD EPYC).", "r²SCAN+D3 single point, 2 runs (34 atoms): 14 s (12 k-points, spin-polarised) and 35 s (48 k-points) on 16 vCPUs.", "r²SCAN+D3 relaxation (34 atoms, 12 k-points, 8 steps): 25 s on 16 vCPUs (Intel Xeon).", "r²SCAN+D3 single point with band energies, 3 runs (34 atoms, 12 k-points): from 49 s (bands at 45 k-points) to 80 s (bands at 59 k-points) on 16 vCPUs (Intel Xeon), summing to 3.1 min.", "s-dftd3, D3 dispersion energies at several volumes (34 atoms): 1 s on 4 vCPUs (AMD EPYC).", "Together these used 71 vCPU-minutes."]}}